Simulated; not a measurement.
{"formula": "C20H28N4NiO14", "space_group": "P-1", "property": "refractive index and optical absorption", "method": {"name": "r²SCAN+rVV10 by independent particles, moved to HSE06's gap, without excitons, local fields, phonons or spin–orbit coupling", "program": "dft", "known_error": "We have no test on magnets, and in our tests on 54 other crystals with direct gaps over 1.2 eV, it missed the refractive index measured below the gap by 3% on average."}, "notes": ["In a magnet one shift for all transitions is crude, and those within an ion's own shell, which colour many such crystals, are missing. Local fields would lower the index and the absorption most for light polarised perpendicular to its chains.", "The onsets share the error of HSE06's gap. In our tests on 44 magnetic insulators of 3d metals, HSE06 missed the measured gap, mostly an edge of absorption, by 0.7 eV on average, and was usually too wide.", "Coordinates of k are in the reciprocal axes of the conventional cell.", "The remaining notes are on the crystal's structure and ground state.", "Without a U, the gap in r²SCAN+rVV10 of a compound with moments on an open d shell can be several times too narrow.", "r²SCAN+rVV10 can choose the wrong magnetic order, or give one to a crystal that really has none."], "caution": "Some of these results are doubtful; see the notes after them.", "values": {"refractive_index_at_long_wavelengths": 1.71, "electronic_permittivity": 2.93, "refractive_index_at_589_nm": 1.75, "refractive_index_at_589_nm_by_polarisation": {"at 23° from a": 1.54, "at 10° from c": 1.78, "at 38° from b": 1.9}, "birefringence_at_long_wavelengths": 0.328, "birefringence_at_589_nm": 0.362, "abbe_number": 29, "onset_of_direct_absorption_at_1_per_μm_eV": 4.25, "onset_above_band_gap_eV": 0.01, "onset_of_direct_absorption_at_10_per_μm_eV": 4.99, "direct_absorption_at_589_nm_per_μm": 0, "efficiency_of_an_ideal_solar_cell_0.5_μm_thick_by_direct_absorption_percent": 0.0}, "structure": {"cell": {"a": 7.003, "b": 9.157, "c": 10.55, "alpha": 114.84, "beta": 106.99, "gamma": 93.77}, "sites": [["N", "2i", 0.1223, 0.5096, 0.2277], ["N", "2i", 0.2655, 1.0039, 0.5168], ["H", "2i", 0.0625, 0.9101, 0.7702], ["H", "2i", 0.0653, 0.4629, 0.3895], ["H", "2i", 0.1057, 0.3868, 0.159], ["H", "2i", 0.1423, 0.7604, 0.5719], ["H", "2i", 0.1645, 0.1944, 0.2933], ["H", "2i", 0.185, 0.5714, 0.074], ["H", "2i", 0.2636, 0.0435, 0.6224], ["H", "2i", 0.2619, 0.8705, 0.2366], ["H", "2i", 0.2415, 0.3449, 0.746], ["H", "2i", 0.3202, 0.0853, 0.4869], ["H", "2i", 0.3238, 0.8775, 0.9841], ["H", "2i", 0.3932, 0.0482, 0.1203], ["H", "2i", 0.3906, 0.3598, 0.5244], ["H", "2i", 0.4824, 0.3074, 0.4007], ["Ni", "1a", 0, 0, 0], ["C", "2i", 0.1073, 0.5601, 0.3638], ["C", "2i", 0.147, 0.7237, 0.4612], ["C", "2i", 0.1763, 0.621, 0.1844], ["C", "2i", 0.2114, 0.8438, 0.4216], ["C", "2i", 0.2195, 0.786, 0.2762], ["C", "2i", 0.2383, 0.1914, 0.9108], ["C", "2i", 0.3565, 0.4127, 0.857], ["C", "2i", 0.3839, 0.3465, 0.9564], ["C", "2i", 0.4298, 0.6407, 0.7932], ["C", "2i", 0.4695, 0.5667, 0.8993], ["O", "2i", 0.0286, 0.1638, 0.2143], ["O", "2i", 0.1447, 0.1993, 0.9992], ["O", "2i", 0.2117, 0.0693, 0.7888], ["O", "2i", 0.2843, 0.948, 0.0692], ["O", "2i", 0.3877, 0.2624, 0.4345], ["O", "2i", 0.4069, 0.5509, 0.6591], ["O", "2i", 0.4204, 0.7905, 0.846]], "relaxed_in": "r²SCAN+rVV10", "starting_structure": "a measured one from the Crystallography Open Database"}, "ground_state": {"method": "r²SCAN+rVV10", "program": "dft", "energy_above_hull_meV_per_atom": 121, "magnetic_order": "ferromagnetic", "kind_of_order_is_decided_in_this_method": false}, "notes_on_the_results": {"notes": ["Every transition is moved up by 1.47 eV, which makes the least direct gap 4.25 eV, as in HSE06. That is also its band gap, to within 0.02 eV.", "The transition across r²SCAN+rVV10's least direct gap, at the zone-boundary point k = (0.5, 0.5, −0.5), is weak: its Kane energy 2|p|²/m is 0.13 eV, as a mean over polarisations. The first transition at that point whose mean Kane energy is 1 eV or more lies 0.86 eV higher.", "Some polarisation reaches 1 per μm at 4.25 eV, but from 4.58 to 4.75 eV none does, and only at 4.98 eV do they all. The first polarisation lies at 43° from a and the last at 30° from a, 73° apart. In between, the strongest absorption falls back to 0.05 per μm, at 4.70 eV.", "Up to 11 eV, the mean ε₂, smoothed, has 5 peaks, of which the lowest in energy and the most prominent are 1.3 at 5.1 eV, 5.1 at 5.6 eV, 2.6 at 7.0 eV and 1.5 at 8.8 eV.", "A weaker band lies below the main absorption, and the onset at 1 per μm may be either's.", "The remaining notes are on the crystal's structure and ground state.", "Its volume ends 5% smaller than in the measured structure from which it began. The calculation leaves out thermal and zero-point expansion.", "The magnetic order is undecided, since the lowest states are too close to rank with confidence. The spins lie 7.0 Å or more apart and hardly couple, so they would be paramagnetic at all but the lowest temperatures.", "The gap depends on the order: in r²SCAN+rVV10 and on the same k-points, another state, with opposed spins and no net moment, has a gap that is 0.08 eV wider."]}, "run_times": {"this_property": ["HSE06 single point with band energies (67 atoms, 12 k-points, bands at 5 k-points, spin-polarised): 75 s on 32 vCPUs (AMD EPYC).", "r²SCAN+rVV10 single point with independent-particle optics, 2 runs (67 atoms, 96 k-points, spin-polarised): 3.4 min (1 k-point for the optics, 95 empty bands) and 72 min (154 empty bands) on 16 vCPUs (AMD EPYC).", "Together these used 21 vCPU-hours."]}}